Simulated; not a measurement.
{"formula": "CuMn2O4", "space_group": "I4_1/amd", "property": "effective masses", "method": {"name": "HSE06 without spin–orbit coupling or phonons, as the bare bands' conductivity masses, averaged over each edge's carriers at 300 K", "program": "dft"}, "notes": ["Those differ slightly, which adds to the error of any difference between the runs, and can by itself fail a check.", "HSE06 can hold up moments and open a false gap in a compound that is really a metal, as many with one d electron or a mixed valence are.", "Coordinates of k are in the reciprocal axes of the conventional cell.", "The remaining notes are on the crystal's structure and ground state.", "r²SCAN binds monovalent Cu in oxides too weakly against divalent Cu and the metal, by about 0.1 eV for each Cu atom in our test against measurement. So it makes Cu₂O unstable against CuO and Cu, though the real one is stable.", "r²SCAN+U can choose the wrong magnetic order, or give one to a crystal that really has none.", "With a U, an order of the d orbitals can distort a crystal far more than it really does."], "caution": "Some of these results are doubtful; see the notes after them.", "values": {"electron_mass_mₑ": 1.8, "electron_mass_in_the_lightest_direction_mₑ": 0.91, "electron_mass_in_the_heaviest_direction_mₑ": 3.5, "electron_density_of_states_mass_mₑ": 2.1, "effective_density_of_conduction_states_at_300_K_per_cm3": 7.5e+19, "hole_mass_mₑ": 0.93, "hole_mass_in_the_lightest_direction_mₑ": 0.45, "hole_mass_in_the_heaviest_direction_mₑ": 2.0, "hole_density_of_states_mass_mₑ": 0.75, "effective_density_of_valence_states_at_300_K_per_cm3": 1.6e+19}, "structure": {"origin_choice": 2, "cell": {"a": 5.797, "c": 8.796}, "sites": [["Cu", "4a", 0, 0.75, 0.125], ["Mn", "8d", 0, 0, 0.5], ["O", "16h", 0, 0.0261, 0.2574]], "relaxed_in": "r²SCAN+U (U = 1.7 eV on Mn)", "starting_structure": "a calculated one from the Materials Project"}, "ground_state": {"method": "r²SCAN+U", "program": "dft", "energy_above_hull_meV_per_atom": 33, "magnetic_order": "ferrimagnetic", "kind_of_order_is_decided_in_this_method": false}, "notes_on_the_results": {"notes": ["Electrons at 300 K, from the DFT code's levels in HSE06, without spin–orbit coupling, which isn't set up here for magnets. The sums are on a k-mesh of 1,280 points, which is filled where there are carriers. HSE06's levels were found at 67 distinct points, and give a gap of 0.74 eV. The electrons lie in two valleys near k = (0, 0, 0.72).", "Over all their valleys, the conductivity mass is 3.52 mₑ in the ab plane and 0.91 along c, with a harmonic mean of 1.80. The density-of-states mass is 2.07 mₑ, and so the complexity factor is 1.2, which is that mass over the conductivity mass's harmonic mean in all three directions, both unrounded, to the power 3/2. Among the calculated states within 0.1 eV of the edge, the next band of its spin lies at least 0.10 eV higher at the same wavevector.", "The electrons' edge is of the majority spin. The density-of-states mass is that of one band with both spins which would hold as many carriers. The masses are averaged over any magnetic domains, with the moments held in their order, which a real crystal may have lost at 300 K.", "Holes at 300 K, from the DFT code's levels in HSE06, without spin–orbit coupling, which isn't set up here for magnets. The sums are on a k-mesh of 2,400 points, which is filled where there are carriers. HSE06's levels were found at 39 distinct points, and give a gap of 0.75 eV. The holes lie in one valley at Γ.", "Over all their valleys, the conductivity mass is 2.01 mₑ in the ab plane and 0.45 along c, with a harmonic mean of 0.93. The density-of-states mass is 0.75 mₑ, and so the complexity factor is 0.7, which is that mass over the conductivity mass's harmonic mean in all three directions, both unrounded, to the power 3/2. Among the calculated states within 0.1 eV of the edge, the next band of its spin lies at least 0.24 eV lower at the same wavevector.", "The holes' edge is of the majority spin. The density-of-states mass is that of one band with both spins which would hold as many carriers. The masses are averaged over any magnetic domains, with the moments held in their order, which a real crystal may have lost at 300 K.", "The remaining notes are on the crystal's structure and ground state.", "The crystal's relaxation began in space group Fd-3m with 14 atoms in the primitive cell, and didn't keep that symmetry.", "The crystal comes out as a metal with its U, which suits insulators: a U favours moments, and an order of charges or orbitals that would open a gap can be missed."], "on_the_method": {"known_error": "We have no test on magnets or on so narrow a gap, and in our tests on 15 crystals without moments and with gaps over 1 eV, HSE06's electron masses were typically 10% from the measured ones, while holes' are less sure."}}, "run_times": {"this_property": ["HSE06 single point with band energies, 23 runs (14 atoms, 5×5×5 k-mesh, spin-polarised): from 38 s (bands at 1 k-point) to 1.7 min (bands at 6 k-points) on 16 vCPUs, summing to 23 min.", "PBEsol+U single point, 2 runs (14 atoms, 16 k-points, spin-polarised): 5 to 6 s each on 4 vCPUs (AMD EPYC).", "PBEsol+U search for the lowest filling of the orbitals (14 atoms, 16 k-points, spin-polarised, light settings): 4 s on 4 vCPUs (AMD EPYC).", "HSE06 single point with band energies (14 atoms, 5×5×5 k-mesh, bands at 7 k-points, spin-polarised): 6.2 min on 16 vCPUs (AMD EPYC).", "Together these used 7.8 vCPU-hours."]}}